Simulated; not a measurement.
{"formula": "NaPbInCl4", "space_group": "P2_1/m", "property": "electric field gradients and quadrupole couplings", "method": {"name": "r²SCAN+rVV10", "program": "dft", "known_error": "In our tests on 74 crystals, 83 quadrupole couplings of various elements lay typically 10% from the measured ones, and within 25% four times in five, though small ones can be far off."}, "notes": ["The gradients are for atoms at rest. Vzz is the tensor's principal value of largest size. A coupling is the size of eQVzz/h, for the isotope's tabulated quadrupole moment Q (Stone, IAEA, INDC(NDS)-0833, 2021). A site's number counts its element's sites in the structure's order.", "Spin–orbit coupling is left out, which can move the gradients at and beside Pb and In. In our tests it moved some heavy elements' by next to nothing, and Bi's in Bi₂Se₃ by over half.", "We haven't compared a gradient at Pb with measurement, so the known error doesn't cover it.", "The remaining notes are on the crystal's structure and ground state.", "Without spin–orbit coupling, the gap in r²SCAN+rVV10 of a halide of Tl or Pb is typically about 10% too narrow.", "With spin–orbit coupling a gap in r²SCAN+rVV10 is usually too narrow, so it needn't be nearer the real one than the gap without."], "caution": "Some of these results are doubtful; see the notes after them.", "values": {"sites": {"Na": {"Vzz_1e21_V_per_m2": -0.92, "asymmetry": 0.31, "isotope": "23Na", "quadrupole_coupling_size_MHz": 2.32, "highest_NQR_line_MHz": 1.18}, "Pb": {"Vzz_1e21_V_per_m2": -7.76, "asymmetry": 0.83}, "In": {"Vzz_1e21_V_per_m2": 7.0, "asymmetry": 0.6, "isotope": "115In", "quadrupole_coupling_size_MHz": 131, "highest_NQR_line_MHz": 21.1}, "Cl1": {"Vzz_1e21_V_per_m2": 2.27, "asymmetry": 0.88, "Vzz_axis": "along c", "isotope": "35Cl", "quadrupole_coupling_size_MHz": 4.48, "highest_NQR_line_MHz": 2.51}, "Cl2": {"Vzz_1e21_V_per_m2": 3.68, "asymmetry": 0.42, "Vzz_axis": "along its bonds to In and Na", "isotope": "35Cl", "quadrupole_coupling_size_MHz": 7.28, "highest_NQR_line_MHz": 3.75}, "Cl3": {"Vzz_1e21_V_per_m2": -6.02, "asymmetry": 0.37, "Vzz_axis": "at 18° to its shortest bond (to Na)", "isotope": "35Cl", "quadrupole_coupling_size_MHz": 11.9, "highest_NQR_line_MHz": 6.08}}}, "structure": {"cell": {"a": 7.219, "b": 6.81, "c": 8.823, "beta": 112.41}, "sites": [["Na", "2e", 0.2717, 0.25, 0.2162], ["Pb", "2e", 0.7139, 0.25, 0.0499], ["In", "2e", 0.7858, 0.25, 0.5522], ["Cl", "2e", 1.0336, 0.25, 0.9041], ["Cl", "2e", 1.0524, 0.25, 0.3904], ["Cl", "4f", 0.5407, -0.0076, 0.2151]], "relaxed_in": "r²SCAN+rVV10", "starting_structure": "a calculated one from the Alexandria database"}, "ground_state": {"method": "r²SCAN+rVV10", "program": "dft", "energy_above_hull_meV_per_atom": 120, "magnetic_order": "none"}, "notes_on_the_results": {"notes": ["By Löwdin's projections, Cl1's p orbital along the axis of Vzz holds 1.81 electrons, and the two across it 1.88 each on average; Cl2's p orbital along the axis of Vzz holds 1.80 electrons, and the two across it 1.87 each on average; Cl3's p orbital along the axis of Vzz holds 1.92 electrons, and the two across it 1.79 each on average. These counts move charge from anions to cations, so they compare only between sites with like neighbours, and to about 0.03 electron. In our tests an imbalance of under 0.2 electron followed the gradient poorly.", "Where the asymmetry is near 1, Vzz's sign and axis say little.", "The remaining notes are on the crystal's structure and ground state.", "The crystal's relaxation moved far from the starting structure."]}, "run_times": {"this_property": ["r²SCAN+rVV10 single point with electric field gradients (14 atoms, 100 k-points): 12 s on 16 vCPUs (Intel Xeon).", "r²SCAN+rVV10 single point (14 atoms, 100 k-points): 12 s on 16 vCPUs (Intel Xeon).", "Together these used 6.4 vCPU-minutes."]}}